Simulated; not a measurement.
{"formula": "NiAuBi2", "space_group": "P-3m1", "property": "relaxed structure and formation energy", "method": {"name": "r²SCAN", "program": "dft", "known_error": "On compounds other than oxides and halides in our tests, it missed measured formation enthalpies by 0.06 eV per atom and volumes by 1.6% on average. Its competing phases and elements may have used one too. Put on one zero, their energies agreed within 0.13 meV per atom in nine of ten, but about one magnetic run in fifty ended in another state."}, "notes": ["A learned potential took the relaxation's first steps, and DFT finished it. No distortion of lower symmetry was looked for, except any that an order of spins or orbitals brings, so the crystal may be unstable against one.", "The values with spin–orbit coupling rest on a further run, with no atom moved. All the others leave it out. In our tests on four compounds of Pb, formation energies lay 0.12 eV per atom below measured enthalpies on average without the coupling, and 0.03 below with it.", "The hull is built from a list of measured and predicted phases of these elements, in the same method. Most of those were relaxed by a learned potential and then loosely by DFT, which in a few left the potential's cell as it was.", "In our tests the cohesive energies of 22 transition metals missed by 0.4 eV per atom on average, and a compound carries its elements' errors in proportion.", "Without spin–orbit coupling, which lowers free atoms of Tl, Pb, Bi and Po, the cohesive energy is too high.", "The states at the Fermi level are averaged over about 0.1 eV.", "The formation energy is relative to ferromagnetic fcc Ni, fcc Au and rhombohedral Bi.", "Our list of phases has no other structure of this formula, so none was compared."], "structure": {"cell": {"a": 4.36, "c": 5.457}, "sites": [["Ni", "1a", 0, 0, 0], ["Au", "1b", 0, 0, 0.5], ["Bi", "2d", "1/3", "2/3", 0.2098]], "relaxed_in": "r²SCAN", "before_relaxation": {"source": "a calculated one, made by putting other elements into a structure from the Materials Project or the Crystallography Open Database and relaxing it with the learned potential PET-OMat", "space_group": "P-3m1", "cell": {"a": 4.447, "c": 5.413}, "sites": [["Ni", "1a", 0, 0, 0], ["Au", "1b", 0, 0, 0.5], ["Bi", "2d", "1/3", "2/3", 0.2102]]}}, "values": {"formation_energy_eV_per_atom": -0.007, "energy_above_hull_meV_per_atom": 0, "cohesive_energy_eV_per_atom": 3.17, "band_gap_eV": 0.0, "states_at_fermi_level_per_eV_per_atom": 0.43, "unenhanced_sommerfeld_coefficient_mJ_per_K2_per_mol_of_atoms": 1.02, "density_g_per_cm3": 12.45, "volume_Å3_per_atom": 22.46, "magnetic_order": "none", "formation_energy_with_spin_orbit_eV_per_atom": 0.051, "band_gap_with_spin_orbit_eV": 0.0, "states_at_fermi_level_with_spin_orbit_per_eV_per_atom": 0.45, "dimensions_of_bonding": 3, "is_polar": false, "nearest_neighbours_Å": {"Ni–Au": 2.73, "Ni–Bi": 2.77}, "neighbours": {"Ni": "2 Au at 2.73 Å and 6 Bi at 2.77 Å", "Au": "2 Ni at 2.73 Å and 6 Bi at 2.97 Å", "Bi": "3 Ni at 2.77 Å, 3 Au at 2.97 Å and 3 Bi at 3.40 Å"}, "lowest_mixture_of_other_formulas": [{"formula": "AuBi", "space_group": "P6_3/mmc", "share_of_atoms": 0.5, "formation_energy_eV_per_atom": -0.012, "structure_is_from": "Alexandria"}, {"formula": "Bi", "share_of_atoms": 0.25}, {"formula": "Ni", "share_of_atoms": 0.25}], "energy_above_that_mixture_meV_per_atom": -1}, "notes_on_the_results": {"notes": ["No lower state came from starting with parallel or opposed spins."]}, "run_times": {"relaxation_and_ground_state": ["r²SCAN single point, 10 runs: from 4 s (4 atoms, 486 k-points, light settings) to 31 s (8 atoms, 256 k-points, spin-polarised, light settings) on 4 vCPUs, summing to 1.7 min.", "r²SCAN relaxation, 2 runs (4 atoms, 5 steps): 4 s (525 k-points) and 8 s (2,250 k-points) on 16 vCPUs (AMD EPYC).", "r²SCAN single point with band energies (4 atoms, 486 k-points, bands at 231 k-points): 10 s on 4 vCPUs (AMD EPYC 9R14).", "r²SCAN single point with density of states (4 atoms, 1,859 k-points): 7 s on 4 vCPUs (AMD EPYC 9R05).", "r²SCAN+SOC single point with density of states (4 atoms, 1,859 k-points): 18 s on 16 vCPUs (Intel Xeon).", "Together these used 16 vCPU-minutes."]}}